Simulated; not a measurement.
{"formula": "Hf3Fe2Ga4", "space_group": "C2/m", "property": "orbital make-up of the electronic states", "method": {"name": "r²SCAN, with Löwdin's projections of the states", "program": "our DFT code", "known_error": "In our tests on 61 crystals, our DFT code and VASP agreed within 0.05 eV on a centre and 1 point on a share nine times in ten, but another choice of orbitals often changes a share by 10 to 60% of itself, and typically moves a centre by 0.1 eV, or by 0.3 for an early metal's d and 0.7 for a metal's p."}, "notes": ["Our DFT code projects the states on free atoms' orbitals, made orthogonal by Löwdin's method, and our own script averages over energy, so counts and shares are approximate.", "A shell's centre is the mean energy of the middle 80% of its filled states, over all its element's atoms, and its marks are the means around their 10% and 90% points. Its count includes its share of the bonds, so a formally empty shell has one too.", "Energies are from the Fermi level, and states are counted down to −12 eV, or −17 for Hf 5d, Ga 4s and Ga 4p. A shell may have gaps between its marks, so its centre is a mean and needn't be a level. Weight in a distant band can pull a mark far out, and the centre too.", "Densities of states are of both spins, and are converged to about 5%, except beside narrow peaks and in dips. Those at the Fermi level are averaged over about 0.1 eV, so beside a steep edge they take in its tail.", "The rest of the states lies in shells that aren't named, such as most elements' outer s, or in no orbital, as between the atoms. Most metals' empty p shells aren't projected on, so their neighbours' counts and shares take in part of that weight.", "These states are calculated without spin–orbit coupling, which would split Hf 5d.", "The remaining notes are on the crystal's structure and ground state.", "r²SCAN puts the magnetic metals Cr, Fe and Co too low in energy beside many of their compounds, so one that has been made can seem unstable, most of all where that element is among its competing phases.", "r²SCAN can give a metal moments that are too large, or that the real one lacks, and can choose the wrong order."], "caution": "The crystal's structure or ground state is in some doubt; see the notes after the results.", "values": {"filled_shells": {"Hf 5d": {"electrons_per_atom": 3.1, "centre_eV": -2.34, "lower_mark_eV": -6.4, "upper_mark_eV": -0.5}, "Fe 3d": {"electrons_per_atom": 6.7, "centre_eV": -2.46, "lower_mark_eV": -3.9, "upper_mark_eV": -0.7}, "Ga 4s": {"electrons_per_atom": 1.1, "centre_eV": -7.17, "lower_mark_eV": -9.5, "upper_mark_eV": -3.2}, "Ga 4p": {"electrons_per_atom": 2.4, "centre_eV": -3.17, "lower_mark_eV": -7.2, "upper_mark_eV": -0.9}}, "states_at_the_fermi_level_per_eV_per_atom": 0.39, "mean_states_per_eV_per_atom_in_ranges_from_the_fermi_level": {"−1.5 to 0 eV": 0.76, "−0.3 to 0 eV": 0.43, "0 to 0.3 eV": 0.38, "0 to 1.5 eV": 0.53}, "shares_at_the_fermi_level_percent": {"Hf 5d": 46, "Fe 3d": 34, "Ga 4p": 15, "Ga 4s": 1, "the rest": 4}, "states_at_the_fermi_level_per_eV_per_atom_of_its_element": {"Hf 5d": 0.53, "Fe 3d": 0.6, "Ga 4s": 0.01, "Ga 4p": 0.13}}, "structure": {"cell": {"a": 9.829, "b": 4.229, "c": 7.981, "beta": 116.85}, "sites": [["Hf", "2a", 0, 0, 0], ["Hf", "4i", 0.3424, 0, 0.3247], ["Fe", "4i", 0.3495, 0, 0.6802], ["Ga", "4i", 0.0709, 0, 0.3961], ["Ga", "4i", 0.2921, 0, 0.9458]], "relaxed_in": "r²SCAN", "starting_structure": "a calculated one from the Alexandria database"}, "ground_state": {"method": "r²SCAN", "program": "our DFT code", "energy_above_hull_meV_per_atom": 63, "magnetic_order": "antiferromagnetic"}, "notes_on_the_results": {"notes": ["Within 1.5 eV of the Fermi level the density of states, per eV and atom and averaged over about 0.1 eV, is highest (0.96) at −1.20 eV. Within 1.5 eV of the Fermi level it is lowest (0.34) at +0.50 eV.", "The remaining notes are on the crystal's structure and ground state.", "A non-collinear magnetic order, of which none was calculated, is likely to be lower.", "In its magnetic order, a distortion strains the crystal by up to 0.3%, which is averaged out in the structure that is given."]}, "run_times": {"this_property": ["Our DFT code, r²SCAN single point with density of states (18 atoms, 175 k-points, 1,053-point k-mesh for the density of states, spin-polarised): 3.8 min on 16 vCPUs (AMD EPYC)."]}}